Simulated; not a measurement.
{"film": "amorphous Ga–Zn oxide (Ga:Zn = 5:1)", "defect": "an oxygen vacancy", "method": "Plane-wave PAW DFT in VASP 6.6.1, with the potentials In_d, Ga_d_GW, Zn, O and H, at 450 eV, in a periodic amorphous cell of about 72 metal atoms, made self-consistent at the one k-point (¼, ¼, ¼). Each run begins with a rough one in PBEsol, which in a charged cell gives a BRMIX warning, as it starts from neutral atoms. Every run is a single point at a structure that r²SCAN relaxed in our DFT code, in a cell that a learned potential had quenched. A defect's structure is a minimum from a search about one site. It needn't be the lowest there, nor its charge the stable one. The cell has one defect for about 100 O, and a uniform background cancels any charge. Its O are matched to the perfect film's by the least movement, which also names any vacant site, and a distance from the defect is from the nearest of that site and its H. r²SCAN and LAK are meta-GGAs, and HSE06 is a screened hybrid. A hyperfine coupling, as ESR or ENDOR sees it, is between the cell's one unpaired electron and a nucleus, with the atoms at rest, scalar relativity and no spin–orbit coupling. It has an isotropic (Fermi contact) part and a dipolar one, and its principal values include both. The core's polarisation is included for O, and left out for the metals. The nuclear g-factors are 5.586 for ¹H, −0.758 for ¹⁷O, 1.231 for ¹¹⁵In, 1.344 for ⁶⁹Ga and 0.350 for ⁶⁷Zn, from PySCF's table. An atom's spin is that within its own sphere, so the atoms' spins add up to less than one, and H's small sphere holds only about 37% of a neutral H atom's. The spread is the share of the atoms over which the spin lies, by the participation ratio of their spins' sizes. The pattern's standard deviation is that in field of all the ESR lines together, resolved splittings included, from the couplings of all the cell's In, Ga and H, taken as those isotopes, over all directions, at a g of 2 and in a much greater field. It isn't one line's width, and where one nucleus gives most of it, ESR may see separate lines. In, Ga and Zn count as bonded to O within 2.65, 2.35 and 2.5 Å, and to H within 2.45, 2.2 and 2.25, and H to O within 1.3.", "film's_making": "The film is modelled by 8 cubic, periodic and stoichiometric cells of 174 atoms, with no surface and no hydrogen of their own. A learned potential cooled each from a melt, at 10 K/ps from 1,900 to 700 K, at no pressure. r²SCAN relaxed the cells to zero pressure, though a cube keeps a shear stress of about 1 GPa, and aged them: it put a vacancy (neutral, and +2) or a proton at each O, or a hydride beside each metal atom, relaxed, undid that and relaxed again, and kept any form that was over 0.04 eV lower with no O–O or metal–metal bond. A wider search can still find lower ones. A sputtered or ALD film isn't made so, and its structure may differ.", "known_errors": "Such a form is almost never the stable one, and many sites have none. Of about 2,100, 99% lay over the mean of the two neighbouring charges in HSE06, and a neutral H atom by 1.7 to 3.2 eV. In eight small radicals in r²SCAN, each element's largest principal values were on average within 3% of those of PySCF with all electrons. In another, whose spin lies in a p orbital of O, r²SCAN's isotropic part there was 50% too large, and HSE06's 4%. At a Zn with spin in its d shell, the core's term that is left out can exceed the isotropic coupling. In six defects' cells in r²SCAN, four k-points moved the largest isotropic coupling by at most 3%, though in three the gap closed, so a larger cell, which wasn't tried, might not hold the electron so. LAK's and HSE06's values are at r²SCAN's structure, and would differ at their own. No second code has repeated a film.", "lab_check": "Against the largest principal values at ten nuclei, of interstitial Zn in ZnSe, H in CaF₂, muonium in MgO and the radicals ZnH, GaO and InO, HSE06's median miss was 5%, with eight within 30%, which passes our bars of 15% and three quarters. r²SCAN's was 5%, and LAK's 6%. But the only Ga and In among them, in GaO and InO, were 46 and 68% too small in HSE06, 30 and 44% in r²SCAN, and 10 and 12% in LAK. We found no measured coupling of a vacancy, or in a film.", "series": "Hyperfine couplings: oxygen vacancies in amorphous Ga–Zn oxide (Ga:Zn = 5:1)", "cell": {"name": "cell 2, site 115", "atoms_with_no_defect": "Ga60 Zn12 O102", "side_Å": 12.89, "film's_density_g/cm³": 5.2}, "charge": "+1", "metals_about_the_vacant_site_in_the_perfect_film": "Ga3", "atoms_within_4_Å_of_the_defect_or_described_below,_by_their_numbers_in_this_cell,_xyz_in_Å": "the vacant site: 0.00 0.00 0.00; Ga 40: 0.18 1.10 1.63; O 163: -1.99 -0.65 0.63; Ga 48: 2.22 -0.97 -0.31; Ga 19: -1.85 -1.19 -1.11; O 79: 1.72 -0.35 -1.93; O 133: -1.69 2.27 -0.10; O 161: 1.62 -2.14 0.90; O 92: -2.06 0.32 -2.16; O 78: 2.92 0.46 0.71; Ga 38: -2.69 1.17 1.01; O 106: -0.70 -2.19 -2.09; O 83: 0.39 0.00 3.14; O 72: -1.52 1.49 2.40; O 100: 0.84 2.88 1.63; O 75: 1.89 2.55 -1.33; Zn 68: 2.47 2.40 0.47; Ga 21: -2.08 -2.25 1.73; Zn 62: 1.76 -1.23 2.81; Ga 42: -2.16 2.16 -1.86; O 101: -1.49 -3.36 0.14; Ga 29: 2.64 1.19 -2.33; Zn 66: 0.74 -1.63 -3.31; Ga 9: 1.94 3.74 2.87; Ga 52: 4.61 0.27 -0.11; Ga 25: -1.30 0.24 3.88", "electrons": "one more than O²⁻, OH⁻, H⁻ and H₂ need", "spin's_spread": {"r²SCAN": 0.02, "LAK": 0.021, "HSE06": 0.019}, "atom_with_the_most_spin_in_its_sphere": {"r²SCAN": "Ga 40", "LAK": "Ga 40", "HSE06": "Ga 40"}, "nuclei,_which_are_any_H_and_the_atoms_with_the_most_spin_or_contact_density": [{"nucleus": "⁶⁹Ga of atom 40", "neighbours": "O at 1.88, 1.90 and 1.90 Å; nearest metal Ga at 2.83 Å", "from_the_defect_Å": 1.98, "in_the_perfect_film": "O at 1.85, 1.85, 1.86 and 1.87 Å; nearest metal Ga at 2.80 Å", "moved_from_there_Å": 0.22, "spin_in_s,_p_and_d": {"r²SCAN": "0.194 0.133 0.001", "LAK": "0.200 0.132 -0.001", "HSE06": "0.201 0.134 0.004"}, "isotropic_coupling_MHz": {"r²SCAN": 3844, "LAK": 4013, "HSE06": 3936}, "principal_values_MHz": {"r²SCAN": [3764, 3765, 4003], "LAK": [3927, 3930, 4181], "HSE06": [3853, 3855, 4101]}}, {"nucleus": "¹⁷O of atom 83", "neighbours_(and_how_many_O_each_metal_has)": "Ga at 1.87 Å (5 O), Zn at 1.87 Å (4 O), Ga at 1.88 Å (3 O)", "from_the_defect_Å": 3.17, "in_the_perfect_film": "Ga at 1.87 Å (4 O), Ga at 1.87 Å (5 O), Zn at 1.88 Å (4 O)", "moved_from_there_Å": 0.18, "spin_in_s,_p_and_d": {"r²SCAN": "0.007 0.067 0.000", "LAK": "0.007 0.069 0.000", "HSE06": "0.007 0.066 0.000"}, "isotropic_coupling_MHz": {"r²SCAN": -63.6, "LAK": -65.4, "HSE06": -62.6}, "principal_values_MHz": {"r²SCAN": [-49.5, -50.0, -91.2], "LAK": [-52.1, -52.4, -91.8], "HSE06": [-48.4, -49.1, -90.4]}}, {"nucleus": "¹⁷O of atom 100", "neighbours_(and_how_many_O_each_metal_has)": "Ga at 1.87 Å (4 O), Ga at 1.90 Å (3 O), Zn at 2.05 Å (4 O), Zn at 2.23 Å (5 O)", "from_the_defect_Å": 3.41, "in_the_perfect_film": "Ga at 1.85 Å (4 O), Ga at 1.88 Å (4 O), Zn at 2.06 Å (4 O), Zn at 2.38 Å (5 O)", "moved_from_there_Å": 0.18, "spin_in_s,_p_and_d": {"r²SCAN": "0.009 0.051 0.000", "LAK": "0.009 0.054 0.000", "HSE06": "0.010 0.051 0.000"}, "isotropic_coupling_MHz": {"r²SCAN": -87, "LAK": -86, "HSE06": -89}, "principal_values_MHz": {"r²SCAN": [-76, -77, -108], "LAK": [-76, -76, -106], "HSE06": [-78, -78, -110]}}, {"nucleus": "⁶⁹Ga of atom 9", "neighbours": "O at 1.84, 1.85, 1.87 and 1.87 Å; nearest metal Zn at 2.80 Å", "from_the_defect_Å": 5.1, "in_the_perfect_film": "O at 1.85, 1.86, 1.87 and 1.88 Å; nearest metal Zn at 2.80 Å", "moved_from_there_Å": 0.13, "spin_in_s,_p_and_d": {"r²SCAN": "0.006 0.004 0.001", "LAK": "0.005 0.004 0.001", "HSE06": "0.005 0.004 0.001"}, "isotropic_coupling_MHz": {"r²SCAN": 111, "LAK": 99, "HSE06": 96}, "principal_values_MHz": {"r²SCAN": [107, 108, 117], "LAK": [96, 96, 106], "HSE06": [93, 93, 103]}}, {"nucleus": "⁶⁹Ga of atom 52", "neighbours": "O at 1.84, 1.85, 1.88 and 1.94 Å; nearest metal Ga at 2.69 Å", "from_the_defect_Å": 4.61, "in_the_perfect_film": "O at 1.84, 1.85, 1.87 and 1.88 Å; nearest metal Ga at 3.01 Å", "moved_from_there_Å": 0.21, "spin_in_s,_p_and_d": {"r²SCAN": "0.004 0.002 0.001", "LAK": "0.004 0.003 0.001", "HSE06": "0.004 0.002 0.001"}, "isotropic_coupling_MHz": {"r²SCAN": 85.6, "LAK": 78.4, "HSE06": 68.7}, "principal_values_MHz": {"r²SCAN": [83.2, 83.9, 89.8], "LAK": [75.8, 76.4, 83.2], "HSE06": [66.4, 66.9, 72.8]}}, {"nucleus": "⁶⁹Ga of atom 25", "neighbours": "O at 1.87, 1.89, 1.92, 1.95 and 1.97 Å; nearest metal Ga at 2.82 Å", "from_the_defect_Å": 4.1, "in_the_perfect_film": "O at 1.87, 1.88, 1.92, 1.94 and 1.99 Å; nearest metal Ga at 2.80 Å", "moved_from_there_Å": 0.08, "spin_in_s,_p_and_d": {"r²SCAN": "0.002 0.000 0.001", "LAK": "0.002 0.000 0.001", "HSE06": "0.002 0.000 0.001"}, "isotropic_coupling_MHz": {"r²SCAN": 44.9, "LAK": 38.4, "HSE06": 38.8}, "principal_values_MHz": {"r²SCAN": [43.3, 44.4, 47.1], "LAK": [36.6, 37.7, 40.7], "HSE06": [37.2, 38.4, 40.9]}}], "ESR_pattern's_standard_deviation_mT": {"whole": {"r²SCAN": 153.7, "LAK": 160.4, "HSE06": 157.4}, "without_the_nucleus_that_adds_most": {"r²SCAN": 6.2, "LAK": 5.6, "HSE06": 5.2}}, "run_times": ["r²SCAN single point with spin, and hyperfine couplings, in VASP (173 atoms): 1,404 s on 16 vCPUs (Intel Xeon).", "LAK single point with spin, and hyperfine couplings, in VASP (173 atoms): 1,581 s on 16 vCPUs (Intel Xeon).", "HSE06 single point with spin, and hyperfine couplings, in VASP (173 atoms): 3,047 s on 32 vCPUs (AMD EPYC)."]}